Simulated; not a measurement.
{"formula": "CaHfS3", "space_group": "Pnma", "property": "point defect", "of": {"defect": "interstitial Ca"}, "method": {"name": "HSE06 supercell at one k-point, with the atoms held where r²SCAN left them after a search in PBEsol, and corrected for its size", "program": "VASP 6.6.1, with our DFT code for the band gap and the permittivities, and pydefect 0.10.1 for the correction", "known_error": "This sort of defect wasn't checked systematically, but donors' levels deeper than 0.1 eV were 0.3 eV from measured ones on average, and anion vacancies' 0.5 eV."}, "notes": ["Charges from +2 to 0 were calculated, in a supercell of 60 atoms whose images lie 9.6 Å apart. There, at one mean-value k-point, away from Γ, VASP relaxed six defect structures with PBEsol, and then, with r²SCAN, the best at each charge that the defect held. A relaxation stops, often at its first step in the second functional, once it is predicted to gain under 4 meV more in the first or 8 meV in the second, and that gain is counted. One that runs out of steps may have up to 50 meV left. The size correction (after Kumagai and Oba) uses a static permittivity of 32 to 34 by axis.", "Only its likeliest places were calculated, so a lower one may have been missed. Only the nearest neighbours are listed, so longer bonds may be left out.", "A shallow level's depth isn't the hybrid's own, since the model takes its mass and permittivity from the study in r²SCAN.", "The remaining notes are on the crystal's structure and ground state.", "The gap in r²SCAN is typically 20 to 30% too narrow, by our tests."], "caution": "Some of these results are doubtful; see the notes after them.", "structure": {"cell": {"a": 6.999, "b": 9.562, "c": 6.533}, "sites": [["Ca", "4c", 0.0908, 0.25, 0.4681], ["Hf", "4a", 0, 0, 0], ["S", "4c", 0.4672, 0.25, 0.622], ["S", "8d", 0.1911, 0.5616, 0.6841]], "relaxed_in": "r²SCAN", "starting_structure": "a calculated one from the Materials Project"}, "values": {"host_band_gap_eV": 2.34, "stable_charges": [2, 1, 0], "further_charges_may_be_stable": true, "transition_levels": [{"charges": "+2/+1", "above_valence_band_eV": 2.32, "below_conduction_band_eV": 0.02, "kind": "shallow donor"}, {"charges": "+1/0", "above_valence_band_eV": 2.34, "below_conduction_band_eV": 0.0, "kind": "shallow donor"}]}, "ground_state": {"method": "r²SCAN", "program": "our DFT code", "energy_above_hull_meV_per_atom": 30, "magnetic_order": "none"}, "notes_on_the_results": {"notes": ["VASP then ran HSE06 on two of the defect's structures and on the perfect cell, with the atoms held. Those are the states that were stable in r²SCAN or might become so, and the hybrid hasn't tested any other charge. The valence-band top is the perfect cell's highest level, moved by r²SCAN's step from its k-point to the true top, and the gap of 2.3 eV is HSE06's by our DFT code. These values leave out spin–orbit coupling, which narrows the ground state's gap by 0.06 eV.", "As the Fermi level rises through the gap, the defect's charge goes from +2 to +1, then 0. (+2/+1) is shallow: no deeper state of its electron was found, and a hydrogen-like model with a calculated band mass of 0.49 free-electron masses binds it by roughly 0.024 eV. (+1/0) is shallow: no deeper state of its electron was found, and a hydrogen-like model with a calculated band mass of 0.49 free-electron masses binds it by under 0.01 eV. No negative state was found to be stable in the gap.", "Counting from the valence-band top, the study from r²SCAN's energies, in the same gap, has (+2/+1) shallow, about 0.024 eV from the conduction-band bottom by a hydrogen-like model; (+1/0) shallow, under 0.01 eV from the conduction-band bottom by a hydrogen-like model.", "At a charge of +2, it has 6 S at 2.57 to 3.11 Å and 1 Ca at 3.04 Å, and one Ca atom has moved 1.0 Å away from it.", "In HSE06 some of the charge is in a band at a charge of +1, so that state is left out.", "No run was made at a negative charge, since the search stops where PBEsol shows no level of the defect's own for more electrons, so such a state isn't ruled out.", "These further numbers aren't settled. A state at a charge of +1 isn't counted, since some of the charge is in a band. If it is counted, then by HSE06's own states, at +2 and +1, (+2/+1) lies 0.01 eV below the conduction-band bottom. The energy of so spread an electron depends on the cell. At its one k-point, the perfect crystal's lowest empty level lies 0.39 eV above the conduction-band bottom, and the electron gains up to 0.10 eV by exchange with itself."]}, "run_times": {"this_property": ["Our DFT code, r²SCAN single point (20 atoms, 24 k-points): 15 s on 4 vCPUs (AMD EPYC).", "Our DFT code, HSE06 single point with band energies (20 atoms, 24 k-points, bands at 4 k-points): 3.3 min on 16 vCPUs (AMD EPYC).", "Our DFT code, r²SCAN single point with band energies (20 atoms, 54 k-points, bands at 4 k-points): 21 s on 4 vCPUs (AMD EPYC).", "Our DFT code, r²SCAN DFPT Γ-point phonons, permittivity and Born charges with their ground state (20 atoms, 36 k-points, further k-points of its own for the field's response): 2.5 min on 16 vCPUs (AMD EPYC).", "pydefect, finite-size charge corrections, 8 runs: 2 to 3 s each on 4 vCPUs (AMD EPYC), summing to 22 s.", "Its runs, timed or not, include those on the perfect crystal, and the semilocal search for the defect's structures."]}}